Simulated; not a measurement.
{"formula": "MnS", "space_group": "Fm-3m", "property": "relaxed structure and ground state", "method": {"name": "BEEF-vdW", "program": "VASP 6.6.1", "in_general": "The crystal is relaxed with density functional theory in VASP, a plane-wave PAW code, using BEEF-vdW, a nonlocal van der Waals functional that was trained on molecules, solids and surfaces, with spin. DFT starts from a learned potential's guess (PET-MAD or PET-OMat) where that lies near the starting structure, and from the starting structure too where the guess goes far. A few collinear magnetic orders are tried wherever a moment survives, and the relaxation keeps the starting symmetry unless such an order lowers it. All this is at 0 K, for perfectly ordered crystals, without zero-point energy, spin–orbit coupling or a Hubbard U. VASP gives the energies, forces and stresses, and our own optimiser moves the atoms and the cell, with the stress corrected for the finite cutoff."}, "values": {"volume_Å3_per_atom": 17.71, "density_g_per_cm3": 4.08, "formation_energy_eV_per_atom": -0.718, "band_gap_eV": 1.16, "least_direct_gap_eV": 1.53, "magnetic_order": "antiferromagnetic", "net_spin_moment_μB_per_formula_unit": 0.0, "largest_atomic_spin_moment_μB": 4.23}, "structure": {"cell": {"a": 5.213}, "sites": [["Mn", "4a", 0, 0, 0], ["S", "4b", 0.5, 0.5, 0.5]], "relaxed_in": "BEEF-vdW", "starting_structure": "a measured one from the Crystallography Open Database", "before_relaxation": {"space_group": "Fm-3m", "cell": {"a": 5.224}, "sites": [["Mn", "4a", 0, 0, 0], ["S", "4b", 0.5, 0.5, 0.5]]}}, "measured": ["Measured at an unlisted temperature: a = 5.224 Å (Wyckoff, Crystal Structures, volume 1, 1963; COD 9008675). The relaxed volume is 0.6% smaller."], "notes_on_the_results": {"notes": ["Relaxed MnS: space group Fm-3m, 2 atoms in the primitive cell, 17.71 Å³ per atom, 4.08 g/cm³", "Neighbours: Mn has 6 S at 2.61 Å [MnS₆ octahedron]. S has 6 Mn at 2.61 Å. The shortest Mn–Mn distance is 3.69 Å.", "Formation energy: −0.718 eV per atom, from α-Mn (space group I-43m, taken as ferrimagnetic, unlike the real metal) and orthorhombic S₈ (space group Fddd).", "Magnetism: antiferromagnetic, with no net moment. Spins are opposed in half of the Mn–Mn pairs at 3.69 Å and in all at 5.21 Å. The spins form alternating (111) layers, 3.0 Å apart. The pairs that S bridges at over 140° are Mn–S–Mn at 5.21 Å (180°), all opposed. The moments within atomic spheres, whose radii are about 0.4 of each atom's shortest bond and so grow with it, are Mn ±4.23 μB.", "This is the lowest state found from five collinear starts. On the structure relaxed from parallel spins, rougher runs with fewer k-points give the states these energies in meV per Mn, by the share of Mn–Mn pairs that are opposed: this order (half at 3.71 Å and all at 5.24 Å), −133; 2/3 at 3.71 Å and 1/3 at 5.24 Å, −83; 1/3 at 3.71 Å and 1/3 at 5.24 Å, −68; 2/3 at 3.71 Å and none at 5.24 Å, −39; parallel, 0. With each relaxed and with the full k-points, this state lies 137 meV per Mn below parallel spins. In the list, the states at −68, −39 and 0 are metals.", "This order strains the crystal by up to 0.5%, which is averaged out in the structure above.", "Band gap (BEEF-vdW): 1.16 eV, indirect. The least direct gap is 1.53 eV. That is in the zone of the magnetic cell, which is twice as large as the crystal's primitive cell and folds its bands."]}, "run_times": {"this_calculation": ["VASP, BEEF-vdW single point, 9 runs (spin-polarised): from 19 s (2 atoms, 10×10×10 k-mesh, light settings) to 2.6 min (8 atoms, 432 k-points, light settings) on 16 vCPUs, summing to 9.1 min.", "The learned potential PET-OMat, finite-difference Hessian to precondition DFT's relaxation, 3 runs: from 7 s (2 atoms) to 9 s (4 atoms) on 4 vCPUs (Intel Xeon), summing to 24 s.", "VASP, BEEF-vdW relaxation, 3 runs (spin-polarised): from 53 s (4 atoms, 64 k-points, 3 steps) to 1.9 min (2 atoms, 14×14×14 k-mesh, 3 steps) on 16 vCPUs, summing to 4.3 min.", "VASP, BEEF-vdW single point with band energies (4 atoms, 256 k-points, bands at 122 k-points, spin-polarised): 91 s on 16 vCPUs (AMD EPYC).", "Together these used 4.0 vCPU-hours."]}}